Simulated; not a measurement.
{"formula": "K3Cu3Th2S7", "space_group": "Cmcm", "property": "the band gap in the modified Becke–Johnson potential, a semilocal stand-in for a hybrid", "method": {"name": "the mBJ potential, starting from the crystal as relaxed in r²SCAN", "program": "VASP 6.6.1", "run_in": "mBJ", "in_general": "Tran and Blaha's potential (2009) is made for gaps. It is self-consistent on the ground state's structure and magnetic order, without spin–orbit coupling. In our tests against measured gaps, it erred by 0.2 eV without bias for 29 common s–p semiconductors, where r²SCAN was 0.55 too low. mBJ averaged 0.7 too low for wide-gap insulators, 0.4 for empty d shells and 1.3 for copper(I). Open d shells can be far off. VASP gives the potential and its levels, and our own scripts find the band edges.", "caveats": ["The authors of mBJ fitted its two parameters to the measured band gaps of 23 solids, and this crystal may have been among them.", "Its structure was published in Pbcn, which lies within 0.1 Å of Cmcm, the group used here."]}, "values": {"band_gap_in_mBJ_in_eV": 1.77, "excess_of_the_least_direct_gap_over_the_band_gap_in_mBJ_in_eV": 0}, "structure": {"cell": {"a": 4.057, "b": 14.172, "c": 24.698}, "sites": [["K", "4c", 0, 0.0693, 0.25], ["K", "8f", 0, 0.454, 0.5618], ["Cu", "4c", 0, 0.3417, 0.25], ["Cu", "8f", 0, 0.2627, 0.0372], ["Th", "8f", 0, 0.1904, 0.6418], ["S", "4c", 0, 0.7496, 0.25], ["S", "8f", 0, 0.1427, 0.532], ["S", "8f", 0, 0.1819, 0.1196], ["S", "8f", 0, 0.4346, 0.1728]], "relaxed_in": "r²SCAN", "starting_structure": "a calculated one from the Materials Project"}, "notes_on_the_results": {"notes": ["Band gap in mBJ, by VASP, on the structure that r²SCAN gave: 1.77 eV, direct, at the zone-boundary point k = (0, 1, 0). Here k is in the reciprocal axes of the conventional cell.", "The potential's strength c, which follows from the cell's mean of |∇ρ|/ρ, is 1.28. Becke and Johnson's own potential has c = 1.", "Band gap in r²SCAN itself, by our DFT code in the ground state: 1.61 eV, direct, at the zone-boundary point k = (0, 1, 0)."]}, "run_times": {"this_calculation": ["VASP, mBJ ground state and band-edge search (30 atoms, 20 k-points): 60 min on 16 vCPUs (Intel Xeon)."]}}